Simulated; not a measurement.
{"formula": "BaCaPd", "space_group": "P2_1/m", "property": "plasma frequency and Fermi velocity", "method": {"name": "r²SCAN", "program": "The DFT code and BoltzTraP2 26.3.1", "known_error": "In our tests on 28 metals, its plasma frequencies missed the measured ones by 13% in the median and were mostly too high, most of all in the magnets Fe and FeSn, at 1.7 and 2.6 times the measured."}, "notes": ["BoltzTraP2 interpolated the bands from 2048 irreducible k-points. The sums over the Fermi surface are at 300 K, without spin–orbit coupling. The plasma frequency is Drude's, unscreened. All electrons are taken to have one mean free path λ, which isn't calculated. Correlations that make electrons heavier are left out."], "values": {"plasma_frequency_eV": 2.01, "rms_fermi_velocity_1e5_m_per_s": 3.54, "resistivity_times_mean_free_path_1e-16_ohm_m2": 47.3, "lowest_plasma_frequency_eV": 1.52, "highest_plasma_frequency_eV": 2.29, "resistivity_times_mean_free_path_along_best_axis_1e-16_ohm_m2": 36.3, "resistivity_times_mean_free_path_along_worst_axis_1e-16_ohm_m2": 76.0}, "structure": {"cell": {"a": 5.82, "b": 5.533, "c": 6.504, "beta": 99.96}, "sites": [["Ba", "2e", 0.2145, 0.25, 0.3982], ["Ca", "2e", 0.6992, 0.25, 0.9969], ["Pd", "2e", 0.1675, 0.25, 0.8642]], "relaxed_in": "r²SCAN", "starting_structure": "a calculated one from the Alexandria database"}, "ground_state": {"method": "r²SCAN", "program": "dft", "energy_above_hull_meV_per_atom": 68, "magnetic_order": "none"}, "notes_on_the_results": {"notes": ["The plasma frequency is 2.29 eV at 10° from the normal to the bc plane, 2.13 along b and 1.52 at 10° from c, with a root mean square of 2.01. On their own k-mesh, these sums have 0.42 states per eV and atom at the Fermi level.", "The resistivity times λ is 36.3 × 10⁻¹⁶ Ω m² at 11° from the normal to the bc plane, 43.8 along b and 76.0 at 11° from c, with a harmonic mean of 47.3."]}, "run_times": {"this_property": ["r²SCAN single point with band energies (6 atoms, 210 k-points, bands at 102 k-points): 17 s on 4 vCPUs (AMD EPYC).", "r²SCAN single point with band energies, 6 runs (6 atoms, 210 k-points): from 10 s (bands at 279 k-points) to 29 s (bands at 2,048 k-points) on 16 vCPUs (AMD EPYC), summing to 1.7 min.", "BoltzTraP2, band interpolation and Boltzmann transport, 4 runs (6 atoms, 4 bands): from 2 s (102 irreducible k-points) to 18 s (2,048 irreducible k-points) on 4 vCPUs (AMD EPYC), summing to 27 s.", "Together these used 30 vCPU-minutes."]}}